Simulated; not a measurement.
{"formula": "Pb3Zr2TiO9", "space_group": "P3m1", "property": "band gap under pressure", "method": {"name": "r²SCAN, from cells of slightly less and more volume with the shape and atoms relaxed, at 0 K", "program": "dft", "known_error": "In our tests of r²SCAN on nine mostly stiff crystals without moments, the gap's dE/d ln V was on average 1.0 eV from the measured one and its dE/dP 7 meV per GPa, though a soft crystal's error per GPa can be many times that."}, "notes": ["The slopes leave out spin–orbit coupling, which can change them.", "The remaining notes are on the crystal's structure and ground state.", "In a wide-gap oxide of Ti, V, Nb, Ta, Mo or W, the gap in r²SCAN is typically 0 to 15% below the measured edge of absorption, by our tests.", "With spin–orbit coupling a gap in r²SCAN is usually too narrow, so it needn't be nearer the real one than the gap without."], "caution": "Some of these results are doubtful; see the notes after them.", "values": {"gap_slope_with_pressure_meV_per_GPa": -5.7, "gap_slope_with_log_volume_eV": 0.74, "least_direct_gap_slope_with_log_volume_eV": 0.4, "hydrostatic_bulk_modulus_GPa": 128}, "structure": {"cell": {"a": 5.787, "c": 7.201}, "sites": [["Pb", "1a", 0, 0, 0], ["Pb", "1b", "1/3", "2/3", 0.3345], ["Pb", "1c", "2/3", "1/3", 0.6543], ["Zr", "1a", 0, 0, 0.535], ["Zr", "1b", "1/3", "2/3", 0.88], ["Ti", "1c", "2/3", "1/3", 0.2056], ["O", "3d", 0.1593, 0.8407, 0.7409], ["O", "3d", 0.4997, 0.5003, 0.0823], ["O", "3d", 0.8225, 0.1775, 0.3996]], "relaxed_in": "r²SCAN", "starting_structure": "a calculated one from the Materials Project"}, "ground_state": {"method": "r²SCAN", "program": "dft", "energy_above_hull_meV_per_atom": 36, "band_gap_eV": 3.21, "band_gap_with_spin_orbit_eV": 3.1, "magnetic_order": "none"}, "notes_on_the_results": {"notes": ["With 2% less and more volume (steps of 0.02 in ln V), and the shape and atoms relaxed, the pressure changes by +2.74 and −2.40 GPa, which is a bulk modulus of 128 GPa. Each 1% of volume changes a by 0.28% and c by 0.45%.", "The r²SCAN gap changes by −11 meV when squeezed and by +19 meV when stretched, so dE/d ln V is 0.74 eV and dE/dP is −5.7 meV per GPa. The two sides differ, so that slope is rough.", "The least direct gap changes by −9 meV when squeezed and by +7 meV when stretched, so its dE/d ln V is 0.40 eV and its dE/dP is −3.1 meV per GPa.", "A slope of under 1 eV in the volume is within the method's error, so even its sign is unsure.", "The remaining notes are on the crystal's structure and ground state.", "Another structure of this formula, one from the Materials Project in space group Cm, lies 9 meV per atom below the crystal."]}, "run_times": {"this_property": ["r²SCAN relaxation in a fixed cell, 5 runs (15 atoms, 240 k-points): from 19 s to 29 s (both of those: 5 steps) on 16 vCPUs (AMD EPYC), summing to 1.9 min.", "r²SCAN single point with band energies, 3 runs (15 atoms, 4×4×4 k-mesh, bands at 36 k-points): 21 to 27 s each on 4 vCPUs (AMD EPYC), summing to 71 s.", "Together these used 34 vCPU-minutes."]}}